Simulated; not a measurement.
{"formula": "Sc3RhIr2", "space_group": "P-3m1", "property": "orbital make-up of the electronic states", "method": {"name": "r²SCAN, with Löwdin's projections of the states", "program": "our DFT code", "known_error": "In our tests on 61 crystals, our DFT code and VASP agreed within 0.05 eV on a centre and 1 point on a share nine times in ten, but another choice of orbitals often changes a share by 10 to 60% of itself, and typically moves a centre by 0.1 eV, or by 0.3 for an early metal's d and 0.7 for a metal's p."}, "notes": ["Our DFT code projects the states on free atoms' orbitals, made orthogonal by Löwdin's method, and our own script averages over energy, so counts and shares are approximate.", "A shell's centre is the mean energy of the middle 80% of its filled states, over all its element's atoms, and its marks are the means around their 10% and 90% points. Its count includes its share of the bonds, so a formally empty shell has one too.", "Energies are from the Fermi level, and states are counted down to −12 eV, or −17 for Sc 3d. A shell may have gaps between its marks, so its centre is a mean and needn't be a level. Weight in a distant band can pull a mark far out, and the centre too.", "Densities of states are of both spins, and are converged to about 5%, except beside narrow peaks and in dips. Those at the Fermi level are averaged over about 0.1 eV, so beside a steep edge they take in its tail.", "The rest of the states lies in shells that aren't named, such as most elements' outer s, or in no orbital, as between the atoms. Most metals' empty p shells aren't projected on, so their neighbours' counts and shares take in part of that weight.", "The d shell of Sc is wide enough to take in part of the neighbours' states, so its weight in the filled states and at the Fermi level can be too high.", "These states are calculated without spin–orbit coupling, which would split Ir 5d."], "values": {"filled_shells": {"Sc 3d": {"electrons_per_atom": 1.8, "centre_eV": -2.93, "lower_mark_eV": -4.7, "upper_mark_eV": -0.9}, "Rh 4d": {"electrons_per_atom": 8.4, "centre_eV": -2.93, "lower_mark_eV": -4.3, "upper_mark_eV": -1.7}, "Ir 5d": {"electrons_per_atom": 8.1, "centre_eV": -3.11, "lower_mark_eV": -4.4, "upper_mark_eV": -1.8}}, "states_at_the_fermi_level_per_eV_per_atom": 0.26, "mean_states_per_eV_per_atom_in_ranges_from_the_fermi_level": {"−1.5 to 0 eV": 0.35, "−0.3 to 0 eV": 0.19, "0 to 0.3 eV": 0.38, "0 to 1.5 eV": 0.64}, "shares_at_the_fermi_level_percent": {"Ir 5d": 29, "Rh 4d": 27, "Sc 3d": 24, "the rest": 20}, "states_at_the_fermi_level_per_eV_per_atom_of_its_element": {"Sc 3d": 0.12, "Rh 4d": 0.43, "Ir 5d": 0.23}}, "structure": {"cell": {"a": 4.544, "c": 11.115}, "sites": [["Sc", "2c", 0, 0, 0.2499], ["Sc", "2d", "1/3", "2/3", 0.0833], ["Sc", "2d", "1/3", "2/3", 0.5833], ["Rh", "2d", "1/3", "2/3", 0.3332], ["Ir", "1a", 0, 0, 0], ["Ir", "1b", 0, 0, 0.5], ["Ir", "2d", "1/3", "2/3", 0.8329]], "relaxed_in": "r²SCAN", "starting_structure": "a calculated one from the Alexandria database"}, "ground_state": {"method": "r²SCAN", "program": "our DFT code", "energy_above_hull_meV_per_atom": 1, "magnetic_order": "none"}, "notes_on_the_results": {"notes": ["Within 1.5 eV of the Fermi level the density of states, per eV and atom and averaged over about 0.1 eV, is highest (0.99) at the upper end of that range. Within 1.5 eV of the Fermi level it is lowest (0.17) at −0.25 eV."]}, "run_times": {"this_property": ["Our DFT code, r²SCAN single point with density of states (12 atoms, 324 k-points, 1,734-point k-mesh for the density of states): 24 s on 16 vCPUs (AMD EPYC)."]}}